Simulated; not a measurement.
{"formula": "BaSr(CO3)2", "space_group": "C2/c", "property": "electronic permittivity and Born charges", "method": {"name": "HSE06 perturbation theory, with the ions held, on the structure from r²SCAN", "program": "dft", "known_error": "In our tests of HSE06 on 19 crystals without moments, the electronic permittivity was typically 2% from the measured one, and at worst 35% too low."}, "notes": ["The indices and the reflectance, at normal incidence, hold well below the gap and above the vibrations, and the polarisability is by Clausius and Mossotti's relation. A single permittivity is a mean over directions, and the single index and the reflectance follow from the mean electronic permittivity. The principal indices are listed lowest first, and the birefringence is their spread.", "Tensors have x along a and y in the plane of a and b, and a Born tensor is that of the atom at its site's listed position, with a row for each direction of the field. An element's sites are numbered in the structure's order.", "The structure's stability wasn't tested in HSE06.", "The remaining notes are on the crystal's structure and ground state.", "The gap in r²SCAN is typically 20 to 30% too narrow, by our tests."], "values": {"electronic_permittivity": 2.57, "refractive_index": 1.6, "principal_refractive_indices": [1.5, 1.644, 1.657], "birefringence": 0.157, "reflectance_below_the_gap": 0.054, "electronic_polarisability_Å3_per_formula_unit": 11.9, "electronic_permittivity_tensor": [[2.45, 0, 0.24], [0, 2.7, 0], [0.24, 0, 2.54]], "born_charges_e": [{"site": "Ba", "mean": 2.6, "tensor": [[2.55, 0, 0.11], [0, 2.61, 0], [0.18, 0, 2.65]]}, {"site": "Sr", "mean": 2.57, "tensor": [[2.52, 0, 0.02], [0, 2.62, 0], [-0.04, 0, 2.57]]}, {"site": "C", "mean": 2.18, "tensor": [[1.52, -0.33, 1.46], [-0.44, 3.0, 0.33], [1.39, 0.22, 2.01]]}, {"site": "O1", "mean": -1.62, "tensor": [[-1.53, -0.01, -0.82], [0, -1.31, 0.04], [-0.79, 0.05, -2.01]]}, {"site": "O2", "mean": -1.58, "tensor": [[-1.35, 0.59, -0.35], [0.62, -2.18, 0.17], [-0.38, 0.24, -1.21]]}, {"site": "O3", "mean": -1.56, "tensor": [[-1.18, -0.26, -0.36], [-0.22, -2.12, -0.37], [-0.3, -0.35, -1.39]]}]}, "structure": {"cell": {"a": 8.672, "b": 10.243, "c": 7.024, "beta": 111.14}, "sites": [["Ba", "4e", 0, 0.1452, 0.25], ["Sr", "4e", 0, 0.5985, 0.25], ["C", "8f", 0.2475, 0.3802, 0.28], ["O", "8f", 0.1074, 0.3809, 0.1302], ["O", "8f", 0.1711, 0.2266, 0.6656], ["O", "8f", 0.1997, 0.0135, 0.6187]], "relaxed_in": "r²SCAN", "starting_structure": "a calculated one from the Alexandria database"}, "ground_state": {"method": "r²SCAN", "program": "dft", "energy_above_hull_meV_per_atom": 15, "magnetic_order": "none"}, "run_times": {"this_property": ["HSE06 single point (20 atoms, 12 k-points): 13 s on 16 vCPUs (Intel Xeon).", "HSE06 DFPT permittivity and Born charges with their ground state (20 atoms, 12 k-points, further k-points of its own for the field's response): 54 s on 16 vCPUs (Intel Xeon).", "Together these used 18 vCPU-minutes."]}}